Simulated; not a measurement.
{"formula": "Y3Au3Bi4", "space_group": "I-43d", "property": "point defect", "of": {"defect": "Au on Y's site"}, "method": {"name": "DD-RSH-CAM supercell at one k-point, with the atoms held where r²SCAN+rVV10 left them after a search in PBEsol, and corrected for its size", "program": "VASP 6.6.1, with our DFT code for the band gap and the permittivities, and pydefect 0.10.1 for the correction"}, "notes": ["Charges from 0 to −4 were calculated, in a supercell of 60 atoms whose images lie 10.1 Å apart. There, at one mean-value k-point, away from Γ, VASP relaxed 20 defect structures with PBEsol, and then, with r²SCAN+rVV10, the best at each charge that the defect held. A relaxation stops, often at its first step in the second functional, once it is predicted to gain under 4 meV more in the first or 8 meV in the second, and that gain is counted. One that runs out of steps may have up to 50 meV left. The size correction (after Kumagai and Oba) uses a static permittivity of 38.", "A shallow level's depth isn't the hybrid's own, since the model takes its mass and permittivity from the study in r²SCAN.", "The remaining notes are on the crystal's structure and ground state.", "Without spin–orbit coupling, the gap in r²SCAN+rVV10 of a compound of Pb, Bi or Po can be far wider than the real one, as it is in PbTe and Bi₂Te₃.", "With spin–orbit coupling a gap in r²SCAN+rVV10 is usually too narrow, so it needn't be nearer the real one than the gap without."], "caution": "Some of these results are doubtful; see the notes after them.", "values": {"host_band_gap_eV": 0.6, "stable_charges": [0, -1, -2], "further_charges_may_be_stable": true, "transition_levels": [{"charges": "0/-1", "above_valence_band_eV": 0.0, "below_conduction_band_eV": 0.6, "kind": "shallow acceptor"}, {"charges": "-1/-2", "above_valence_band_eV": 0.03, "below_conduction_band_eV": 0.57, "kind": "shallow acceptor"}]}, "structure": {"cell": {"a": 10.061}, "sites": [["Y", "12a", 0.375, 0, 0.25], ["Au", "12b", 0.875, 0, 0.25], ["Bi", "16c", 0.0904, 0.0904, 0.0904]], "relaxed_in": "r²SCAN+rVV10", "starting_structure": "a calculated one from the Alexandria database"}, "ground_state": {"method": "r²SCAN+rVV10", "program": "our DFT code", "energy_above_hull_meV_per_atom": 0, "magnetic_order": "none"}, "notes_on_the_results": {"notes": ["VASP then ran DD-RSH-CAM on two of the defect's structures and on the perfect cell, with the atoms held. Those are the states that were stable in r²SCAN or might become so, with any other spin that lay lowest in PBEsol but that neither of the two could hold, and the hybrid hasn't tested any other charge. The valence-band top is the perfect cell's highest level, moved by r²SCAN's step from its k-point to the true top, and the gap of 0.6 eV is DD-RSH-CAM's by our DFT code. These values leave out spin–orbit coupling, which narrows the ground state's gap by 0.18 eV. DD-RSH-CAM's share of exact exchange falls from 100% at short range to 3% at long range, which is the inverse of the crystal's electronic permittivity, and is half way between at 0.4 Å. Where a band edge is made of d levels whose shell isn't full, DD-RSH-CAM's gap can be far too wide: by 1 to 3 eV in the monoxides from MnO to NiO (Liu et al., 2020, J. Phys.: Condens. Matter 32, 015502). In our tests it is 0.7 eV too wide in TiO₂, whose shell is empty, and in LiCoO₂, whose cobalt has no moment, it is 6.5 eV where HSE06 gives 4.2.", "As the Fermi level rises through the gap, the defect's charge goes from 0 to −1, then −2. (0/−1) is shallow: no deeper state of its hole was found, and a hydrogen-like model with a calculated band mass of 0.72 free-electron masses binds it by under 0.01 eV. (−1/−2) is shallow: no deeper state of its hole was found, and a hydrogen-like model with a calculated band mass of 0.72 free-electron masses binds it by roughly 0.027 eV. No positive state was found to be stable in the gap.", "Counting from the valence-band top, the study from r²SCAN+rVV10's energies, in HSE06's gap of 0.7 eV, has (0/−1) shallow, under 0.01 eV from the valence-band top by a hydrogen-like model; (−1/−2) shallow, about 0.027 eV from the valence-band top by a hydrogen-like model.", "At a charge of −2, it has 3 Bi at 2.68 to 3.65 Å, 3 Au at 2.90 to 3.22 Å and 2 Y at 2.96 Å, where Y had 4 Au at 3.08 Å and 8 Bi at 3.41 to 3.56 Å (of which 2 Au are now 4.03 to 5.61 Å away and 5 Bi are now 3.64 to 5.57 Å away), and lies 2.5 Å off the site.", "In DD-RSH-CAM some of the charge is in a band at a charge of −1, so that state is left out.", "Where Au has a partly filled d or f shell, its levels are less sure, since its structures and spins come from semilocal functionals, and a hybrid too can misplace such a shell. No run was made at a positive charge, since the search stops where PBEsol shows no level of the defect's own for more holes, so such a state isn't ruled out.", "These further numbers aren't settled. A state at a charge of −1 isn't counted, since some of the charge is in a band. If it is counted, then by DD-RSH-CAM's own states, at −1 and −2, (−1/−2) lies 0.19 eV above the valence-band top. The energy of so spread a hole depends on the cell. At its one k-point, the perfect crystal's highest filled level lies 0.14 eV below the valence-band top, and the hole gains up to 0.06 eV by exchange with itself.", "At a charge of −2 it has moved so far that it is really an interstitial beside a vacancy. Only the nearest neighbours are listed, so longer bonds may be left out.", "The remaining notes are on the crystal's structure and ground state.", "The ground state's band edges weren't searched for again with spin–orbit coupling, so its gap with that may be too wide."], "on_the_method": {"known_error": "This sort of defect wasn't checked systematically, but donors' levels deeper than 0.1 eV were 0.4 eV from measured ones on average, and anion vacancies' 0.2 eV."}}, "run_times": {"this_property": ["Our DFT code, r²SCAN DFPT permittivity and Born charges with their ground state (20 atoms, 5×5×5 k-mesh, further k-points of its own for the field's response): 95 s on 16 vCPUs (AMD EPYC).", "Our DFT code, RPA@r²SCAN dielectric matrix at one q-point with its ground state (20 atoms, 1 k-point, 2,124 empty bands, 100 eV screening cutoff): 71 s on 16 vCPUs (AMD EPYC).", "Our DFT code, DD-RSH-CAM single point (20 atoms, 3×3×3 k-mesh): 2.2 min on 16 vCPUs (AMD EPYC).", "Our DFT code, DD-RSH-CAM's screened stand-in single point with band energies (20 atoms, 3×3×3 k-mesh, bands at 3 k-points): 3.3 min on 16 vCPUs (AMD EPYC).", "Our DFT code, r²SCAN single point, 2 runs (20 atoms): 17 s (3×3×3 k-mesh) and 31 s (5×5×5 k-mesh) on 4 vCPUs (AMD EPYC).", "Our DFT code, r²SCAN single point with band energies, 3 runs (20 atoms, 4×4×4 k-mesh): from 13 s (bands at 20 k-points) to 18 s (bands at 19 k-points) on 16 vCPUs (AMD EPYC), summing to 47 s.", "Our DFT code, r²SCAN single point with band energies (20 atoms, 32 k-points, bands at 4 k-points): 23 s on 4 vCPUs (AMD EPYC).", "Our DFT code, HSE06 single point with band energies (20 atoms, 3×3×3 k-mesh, bands at 3 k-points): 2.8 min on 16 vCPUs (AMD EPYC).", "Our DFT code, r²SCAN DFPT Γ-point phonons, permittivity and Born charges with their ground state (20 atoms, 5×5×5 k-mesh, further k-points of its own for the field's response): 4.3 min on 16 vCPUs (AMD EPYC).", "pydefect, finite-size charge corrections, 24 runs: 2 to 3 s each on 4 vCPUs (AMD EPYC), summing to 58 s.", "Its runs, timed or not, include those on the perfect crystal, and the semilocal search for the defect's structures."]}}